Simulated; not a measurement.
{"material": "amorphous Al₆₁Si₃₉ oxide", "nominal_atomic_percent": {"Al": 22.63, "O": 62.89, "Si": 14.47}, "how_its_cells_were_made": "The learned potential PET-MAD-S 1.6 cooled 6 melts of about 97 atoms (starting temperature 3500 to 4000 K) at 78 to 89 K/ps, with its pressure corrected to DFT's, to 45% of their starting temperature, and then to 300 K in a few ps. VASP, in r²SCAN+rVV10 without spin, then relaxed each glass's atoms and volume at 0 K. Springs kept the hot anions from pairing. So fast a quench leaves more disorder than a real glass has, and the composition may really crystallise or unmix.", "cell": "Number 1 of 6. One cell's values scatter about the glass's.", "atoms_in_the_cell": {"Al": 22, "O": 61, "Si": 14}, "structure": {"method": "A learned potential's quench, last relaxed in r²SCAN+rVV10 by our DFT code.", "cubic_cell_side_angstrom": 10.98, "positions_angstrom": {"Al": [[6.33, 6.59, 2.14], [8.8, 0.71, 10.01], [3.16, 6.7, 10.02], [3.58, 5.27, 7.23], [8.36, 10.05, 7.36], [0.96, 7.22, 6.56], [6.01, 3.32, 2.13], [7.47, 7.64, 7.05], [0.49, 10.82, 8.87], [8.72, 5.92, 0.38], [4.51, 3.62, 9.34], [1.82, 10.29, 2.94], [5.49, 1.32, 10.77], [7.61, 3.61, 9.7], [0.31, 0.99, 0.88], [5.53, 9.6, 5.5], [10.03, 1.01, 3.27], [0.69, 1.82, 6.09], [3.33, 2.0, 1.9], [0.61, 9.82, 6.16], [9.56, 8.51, 9.55], [3.5, 8.41, 7.51]], "O": [[4.35, 8.11, 5.84], [2.42, 1.8, 5.67], [3.87, 4.96, 10.39], [6.03, 2.87, 10.01], [7.13, 0.47, 10.81], [0.11, 8.1, 5.25], [2.6, 4.17, 8.17], [4.31, 10.84, 5.44], [8.42, 8.47, 8.25], [7.72, 3.76, 8.01], [9.02, 8.87, 3.61], [10.76, 1.56, 4.68], [3.85, 2.06, 9.83], [7.57, 5.14, 10.38], [9.62, 9.8, 6.05], [0.13, 4.52, 9.37], [1.85, 8.72, 6.97], [6.76, 4.27, 5.74], [10.88, 9.24, 8.78], [3.05, 6.38, 1.21], [3.04, 3.71, 1.74], [8.54, 7.32, 5.72], [6.27, 8.95, 10.26], [4.44, 5.41, 5.49], [8.6, 0.43, 8.33], [0.59, 0.33, 7.13], [10.98, 6.51, 7.76], [6.81, 9.34, 6.68], [1.75, 10.33, 4.75], [3.62, 6.77, 8.23], [6.59, 6.27, 7.48], [4.47, 9.51, 8.37], [7.86, 6.88, 1.48], [8.45, 0.38, 3.26], [3.2, 7.04, 3.62], [5.39, 4.97, 1.52], [10.15, 2.08, 1.74], [6.26, 6.06, 3.81], [2.13, 10.85, 9.47], [5.09, 7.81, 1.99], [5.06, 4.31, 7.81], [0.32, 10.95, 2.33], [1.33, 2.27, 9.36], [0.38, 3.21, 7.06], [2.97, 0.79, 3.2], [9.85, 6.84, 10.17], [2.58, 9.01, 2.12], [8.78, 2.52, 10.54], [4.56, 10.81, 10.75], [9.72, 4.62, 1.03], [5.04, 1.98, 1.42], [10.59, 0.56, 10.33], [7.68, 3.11, 1.9], [1.46, 6.68, 9.99], [7.22, 9.6, 1.73], [2.36, 6.28, 6.03], [6.49, 9.68, 4.11], [8.82, 9.68, 10.65], [3.76, 8.22, 10.55], [2.08, 1.36, 0.69], [5.35, 3.5, 3.73]], "Si": [[0.14, 6.14, 9.32], [7.28, 9.81, 0.18], [6.65, 4.68, 7.29], [2.45, 1.31, 10.01], [4.7, 9.39, 9.98], [1.08, 3.59, 8.43], [9.06, 3.18, 1.09], [3.81, 4.94, 1.08], [5.78, 4.77, 4.6], [9.47, 8.42, 5.09], [2.99, 0.55, 4.9], [7.78, 9.9, 3.21], [3.52, 7.7, 2.12], [3.63, 6.81, 5.09]]}}, "density": {"method": "The volume that VASP's r²SCAN+rVV10 gave after the learned potential's quench.", "known_error": "It was 4% from the measured density (root mean square) in 45 oxide glasses and dense films.", "g_per_cm3": 2.46}, "thermal_conductivity": {"method": "Calculated by the harmonic theory of Allen and Feldman, in r²SCAN+rVV10 without spin, by our plane-wave PAW DFT code. That relaxed the cell's atoms again at its volume, to 0.003 eV/Å, and found its force constants by perturbation theory, at 500 eV and Γ. They were interpolated to 4×4×4 wavevectors, with the long-ranged forces of the Born charges. A mode's diffusivity sums its couplings to the others by the heat flux, and we gave that sum's delta function a Gaussian's standard deviation of 1.5 meV, which is four spacings of the lower half of the modes. The modes have Bose–Einstein statistics, and the structure is frozen at every temperature. Anharmonicity, the long free paths of sound waves, any electrons' heat and a film's interfaces are left out.", "known_error": "It usually reads low, and it failed its check on films. For about 55 bulk oxide glasses at room temperature, it gave a median 0.8 of the measured value, and 0.65 to 1.1 for eight in ten. About a quarter of those were measured as diffusivities, which we multiplied by our own heat capacities. For 19 oxide and nitride films the median was 0.8 too, but that range was 0.5 to 1.6, and it predicted the changes between one laboratory's films no better than assuming none. In–Zn and In–Ga–Zn oxides read 0.45 to 0.75, and no oxide of Hf or Zr could be checked. Other temperatures are nearly unchecked, and the cold values can be much lower still, as Si₃N₄'s was at 100 K.", "at_300_k_w_per_m_k": 0.932, "along_x_y_and_z_at_300_k_w_per_m_k": [0.927, 0.86, 1.01], "by_temperature_w_per_m_k": {"100 K": 0.423, "150 K": 0.614, "200 K": 0.753, "250 K": 0.855, "300 K": 0.932, "400 K": 1.03, "500 K": 1.1, "600 K": 1.14}}, "dielectric_response": {"method": "Perturbation theory in r²SCAN+rVV10 by our DFT code, on a shifted 2×2×2 mesh, with the ions' part from the harmonic modes at Γ. One soft mode can dominate that part in a cell.", "known_error": "These weren't themselves checked against measurements. In 356 oxide cells both constants were a median 2% above those of a method in VASP, whose static constant erred by about 25% against measured oxides. That one was 1.6 to 1.8 times too high for five of nine films with much La or Zr, and only 0.4 to 0.6 of the four highest measured constants, those of Nb₂O₅, SrTa₂O₆, LaLuO₃ and a bismuth borate.", "electronic_dielectric_constant": 2.34, "static_dielectric_constant": 5.62, "mean_born_charges_e": {"Al": 2.64, "O": -1.66, "Si": 3.08}}, "run_times": ["r²SCAN+rVV10 relaxation, perturbation theory with a field and Allen–Feldman sums in our DFT code (97 atoms): 326 s on 16 vCPUs (AMD EPYC)."]}